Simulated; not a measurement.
{"formula": "LaRuRh2B", "space_group": "P4/mmm", "property": "optical response and colour of a metal", "method": {"name": "r²SCAN", "program": "dft", "known_error": "In our tests on 21 metals, its reflectance near 633 nm missed the measured one by 4 percentage points in the median, but by 19 to 28 in copper, TiN and AuAl₂, and in an earlier test by 38 in VN."}, "notes": ["The spectrum is that of independent particles, without local fields or spin–orbit coupling. The free electrons' damping isn't calculated, but taken as 0.1 eV. The transitions between bands are smeared by 0.1 eV, and their lifetimes, which would smooth peaks and dips, are left out.", "A reflectance is a flat surface's at normal incidence, and the colour is that of its mirror reflection in daylight. They and ε are means over polarisations. The film is free-standing and has that mean ε, and the sunlight is AM1.5G. The sphere is far smaller than the wavelength, and a value for a range is a mean over photon energy. The dip is the lowest clear local minimum from 390 to 750 nm, and its place is only rough.", "r²SCAN misplaces the f levels of La, so the transitions from or to them are unreliable.", "The lowest plasmon is taken as the first energy at which ε₁ rises through zero with an ε₂ under 2, or under 5 if that zero is sharp. The strongest peak of energy loss can lie far higher. Over 8 eV ε₁ often grazes zero, so the plasmon can be many eV wide, and another zero could have counted. Its energy hasn't been tested against measurement."], "values": {"unscreened_plasma_energy_of_free_electrons_eV": 4.52, "least_unscreened_plasma_energy_over_polarisations_eV": 4.28, "polarisation_of_plasmon_and_onset": "along c", "lowest_plasmon_eV": 13.51, "interband_onset_eV": null, "reflectance_percent": {"450 nm": 54, "550 nm": 50, "633 nm": 46, "650 nm": 46}, "permittivity_at_633_nm": {"ε1": 8.8, "ε2": 17}, "dip_in_reflectance": {"wavelength_nm": 630, "reflectance_percent": 46}, "interband_ε2": {"0.5 eV": 38, "0.75 eV": 30, "1 eV": 18, "1.25 eV": 17, "1.5 eV": 17, "2 eV": 17, "3 eV": 16, "5 eV": 13}, "colour_CIELAB": {"L*": 76, "a*": -2, "b*": -4, "C*": 5}, "sunlight_absorbed_by_an_opaque_piece_percent": 47, "daylight_through_a_10_nm_film_percent": 21, "width_of_hyperbolic_range_eV": 0.0, "absorption_of_a_small_sphere_in_water_um2_per_um3": {"400 to 700 nm": 12, "700 to 1350 nm": 6.6}, "mean_interband_ε2_from_800_to_2500_nm": 23}, "structure": {"cell": {"a": 4.246, "c": 4.278}, "sites": [["La", "1a", 0, 0, 0], ["Ru", "1c", 0.5, 0.5, 0], ["Rh", "2e", 0, 0.5, 0.5], ["B", "1d", 0.5, 0.5, 0.5]], "relaxed_in": "r²SCAN", "starting_structure": "a calculated one from the Alexandria database"}, "ground_state": {"method": "r²SCAN", "program": "dft", "energy_above_hull_meV_per_atom": 104, "magnetic_order": "none"}, "notes_on_the_results": {"notes": ["The free electrons' plasma energy is 4.52 eV (4.3 across c and 5.0 along c). The plasmon is given for light polarised along c, where the crystal conducts best. That polarisation's ε₁ first rises through zero at 1.23 eV, but with an ε₂ of 10 that is too damped to count as a plasmon. The lowest zero that is sharp, or has little loss, is the plasmon at 13.51 eV.", "Up to 8 eV, the mean ε₂ of the transitions between bands has local peaks of 23 at 2.4 eV and 14 at 4.7 eV. For light polarised along c, the ε₂ of the transitions between bands is already over 1 at 0.3 eV, the lowest energy that is looked at, so no onset is given. A clear window, in which it stays under 1 just above the plasmon, is looked for only where the plasmon lies under 5 eV.", "The absorption of a small sphere of it in water has no strong, clear peak between 0.5 and 5 eV, but rises to 37 μm² per μm³ by 5 eV. The sphere's plasmon needs ε₁ near −3.5 and a small ε₂.", "From 4.88 eV to 5.24 eV, ε₁ is negative for one polarisation and positive for another, and that is the widest of several such stretches. But to count as hyperbolic it has to be larger in size than ε₂ in both, and no such range is 0.05 eV wide. Within that stretch it comes nearest at 5.19 eV, where ε is −0.88 + 13i across c and 1.1 + 14i along c."]}, "run_times": {"this_property": ["r²SCAN single point with independent-particle optics (5 atoms, 686 k-points, 84 bands, k·p interpolation between the k-points): 39 s on 4 vCPUs (Intel Xeon)."]}}